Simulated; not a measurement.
{"formula": "Gd2Cu(SO4)2(TeO3)2", "space_group": "P-1", "property": "effective masses", "method": {"name": "r²SCAN without spin–orbit coupling or phonons, as the bare bands' conductivity masses, averaged over each edge's carriers at 300 K", "program": "The DFT code and BoltzTraP2 26.3.1", "known_error": "We have no test on magnets or on bands as narrow as its electrons' and holes', whose masses depend strongly on the functional, and whose real carriers often hop as small polarons."}, "notes": ["A carrier's mass is the harmonic mean over directions.", "The distance to the next band is the least at one k-point, among the states within 0.1 eV of the edge.", "The moments are held in their order, which a real crystal may have lost at 300 K. Another order, even of nearly the same energy, can halve or double a heavy mass.", "Values are capped at 50 mₑ. A heavier mass is only rough, and the interpolation's noise can make it far too light.", "The remaining notes are on the crystal's structure and ground state.", "r²SCAN can choose the wrong magnetic order, or give one to a crystal that really has none."], "caution": "Some of these results are doubtful; see the notes after them.", "structure": {"cell": {"a": 5.19, "b": 7.913, "c": 8.203, "alpha": 62.19, "beta": 74.17, "gamma": 85.37}, "sites": [["Gd", "2i", 0.0676, 0.25, 0.5203], ["Cu", "1a", 0, 0, 0], ["Te", "2i", 0.4923, 0.7298, 0.1504], ["S", "2i", 0.256, 0.7452, 0.753], ["O", "2i", 0.1387, 0.7444, 0.9365], ["O", "2i", 0.1493, 0.5835, 0.7422], ["O", "2i", 0.1791, 0.9191, 0.595], ["O", "2i", 0.2539, 0.9281, 0.1534], ["O", "2i", 0.2584, 0.5613, 0.3861], ["O", "2i", 0.2703, 0.1858, 0.7606], ["O", "2i", 0.4499, 0.2605, 0.2822]], "relaxed_in": "r²SCAN", "starting_structure": "a measured one from the Crystallography Open Database"}, "values": {"electron_mass_mₑ": "over 50", "electron_masses_by_direction_mₑ": {"at 22° from [11−1]": 39, "at 4° from [1−11]": "over 50", "at 10° from [1−1−1]": "over 50"}, "electron_density_of_states_mass_mₑ": 19, "effective_density_of_conduction_states_at_300_K_per_cm3": 2e+21, "distance_to_the_next_conduction_band_of_its_spin_eV": 1.87, "hole_mass_mₑ": "over 50", "hole_masses_by_direction_mₑ": {"at 8° from c": "over 50", "at 23° from [1−10]": "over 50", "at 29° from the normal to the bc plane": "over 50"}, "hole_density_of_states_mass_mₑ": 21, "effective_density_of_valence_states_at_300_K_per_cm3": 2.4e+21, "distance_to_the_next_valence_band_of_its_spin_eV": 0.28}, "ground_state": {"method": "r²SCAN", "program": "dft", "energy_above_hull_meV_per_atom": 0, "magnetic_order": "antiferromagnetic"}, "notes_on_the_results": {"notes": ["Electrons: 38.9 mₑ at 22° from [11−1], 86 at 4° from [1−11] and 16000 at 10° from [1−1−1], with a harmonic mean of 80. Their density-of-states mass, with all bands and valleys, is 18.6 mₑ. At the edge's own wavevector, the next band of its spin lies 1.91 eV higher. Among the states within 0.1 eV of the edge, that vertical distance falls to about 1.87 eV.", "Holes: 93 mₑ at 8° from c, 630 at 23° from [1−10] and 2100 at 29° from the normal to the bc plane, with a harmonic mean of 230. Their density-of-states mass, with all bands and valleys, is 21.2 mₑ. At the edge's own wavevector, the next band of its spin lies 0.31 eV lower. Among the states within 0.1 eV of the edge, that vertical distance falls to about 0.28 eV.", "The gap of these bands, 1.72 eV, is well under HSE06's, 4.37, but HSE06 can overstate the gaps of such compounds, so either may be the nearer.", "The magnetic cell is twice as large as the crystal's primitive cell. That folds the bands, so the next band can be the same one, brought from another wavevector.", "The remaining notes are on the crystal's structure and ground state.", "Without a U, the gap in r²SCAN of a compound with moments on an open d shell can be several times too narrow."]}, "run_times": {"this_property": ["r²SCAN single point with band energies, 7 runs (42 atoms, 80 k-points, spin-polarised): from 44 s (bands at 1 k-point) to 3.0 min (bands at 160 k-points) on 16 vCPUs (AMD EPYC), summing to 13 min.", "BoltzTraP2, band interpolation and Boltzmann transport (42 atoms, 6 bands, 50 irreducible k-points): 4 s on 4 vCPUs (AMD EPYC).", "Together these used 3.4 vCPU-hours."]}}